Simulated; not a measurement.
{"formula": "CoFeBr6", "space_group": "C2/m", "property": "effective masses", "method": {"name": "r²SCAN+U+rVV10 without spin–orbit coupling or phonons, as the bare bands' conductivity masses, averaged over each edge's carriers at 300 K", "program": "The DFT code and BoltzTraP2 26.3.1", "known_error": "We have no test on magnets, whose masses depend strongly on the functional and the U."}, "notes": ["A carrier's mass is the harmonic mean over directions.", "The distance to the next band is the least at one k-point, among the states within 0.1 eV of the edge.", "The moments are held in their order, which a real crystal may have lost at 300 K. Another order, even of nearly the same energy, can halve or double a heavy mass.", "These masses can depend strongly on the U, and with the same U two codes differed by a quarter in one of our tests. Real carriers in such a crystal may hop as small polarons, which are left out.", "The remaining notes are on the crystal's structure and ground state.", "In our tests on five chlorides and bromides, the gap in r²SCAN with a U was up to 1.5 eV too narrow.", "r²SCAN+U+rVV10 can choose the wrong magnetic order, or give one to a crystal that really has none."], "caution": "Some of these results are doubtful; see the notes after them.", "values": {"electron_mass_mₑ": 2.5, "electron_masses_by_direction_mₑ": {"at 5° from c": 1.2, "at 5° from the normal to the bc plane": 5.0, "along b": 6.1}, "electron_density_of_states_mass_mₑ": 5.2, "effective_density_of_conduction_states_at_300_K_per_cm3": 2.9e+20, "distance_to_the_next_conduction_band_of_its_spin_eV": 0.0, "hole_mass_mₑ": 3.0, "hole_masses_by_direction_mₑ": {"at 2° from c": 2.0, "at 2° from the normal to the bc plane": 3.7, "along b": 4.2}, "hole_density_of_states_mass_mₑ": 3.7, "effective_density_of_valence_states_at_300_K_per_cm3": 1.8e+20, "distance_to_the_next_valence_band_of_its_spin_eV": 0.09}, "structure": {"cell": {"a": 6.475, "b": 11.154, "c": 6.185, "beta": 89.5}, "sites": [["Co", "2a", 0, 0, 0], ["Fe", "2c", 0, 0, 0.5], ["Br", "4i", 0.3106, 0, 0.2444], ["Br", "8j", 0.156, 0.1566, 0.75]], "relaxed_in": "r²SCAN+U+rVV10 (U = 2.3 eV on Co and 2.5 eV on Fe)", "starting_structure": "a calculated one from the Alexandria database"}, "ground_state": {"method": "r²SCAN+U+rVV10", "program": "dft", "energy_above_hull_meV_per_atom": 133, "magnetic_order": "antiferromagnetic"}, "notes_on_the_results": {"notes": ["The real crystal may be a metal, without these band edges.", "The magnetic cell is twice as large as the crystal's primitive cell. That folds the bands, so the next band can be the same one, brought from another wavevector.", "The remaining notes are on the crystal's structure and ground state.", "The crystal's structure is within 0.1 Å of space group P-31m."]}, "run_times": {"this_property": ["r²SCAN+U+rVV10 single point with band energies, 6 runs (16 atoms, 90 k-points, spin-polarised): from 12 s (bands at 1 k-point) to 86 s (bands at 320 k-points) on 16 vCPUs, summing to 4.7 min.", "BoltzTraP2, band interpolation and Boltzmann transport (16 atoms, 16 bands, 540 irreducible k-points): 7 s on 4 vCPUs (AMD EPYC).", "Together these used 75 vCPU-minutes."]}}